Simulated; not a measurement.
{"material": "Pm-3m YB₆(111) on I4/mcm CuAl₂(110)", "family": "joints between two conductors", "design": {"substrate": "CuAl2", "film": "YB6", "fit": 1}, "method": "One abrupt interface between two stoichiometric slabs in vacuum, at 0 K, with the film strained to the substrate. Indices are on the axes of each space group's standard setting. Each crystal was relaxed beforehand in r²SCAN+rVV10 in VASP. The learned potential PET-MAD ranked its faces and endings, and with D3 chose the arrangement, and but for magnetic metals and some other magnets set the film's thinning and inner displacements and each slab's far face, which DFT holds as they are. r²SCAN+rVV10 in our DFT code (PAW, 480 eV, dipole correction) relaxed up to 6 Å on each side of the interface, and the same atoms of each slab alone, for up to three pairs of endings. The values are those of the pair with the highest work of separation less the cost of its two cuts, which is the potential's less what the bare slabs gain in DFT.", "check_against_measurements": {"summary": "The works were compared with published values for 30 pairs. The 6 pairs of solid elements, whose values rest on estimated surface energies, were 0.27 J/m² off (root mean square), but the 24 of a metal on a carbide, nitride or boride, mostly measured as liquid drops and then raised by 28% (the median by which the solid metals' calculated surface energies exceed their liquids' measured surface tensions), were 1.3 J/m² too high on average, and their differences hardly beat predicting none (1.15 against 1.26 J/m²). The work functions of 41 faces, nearly all of elements, were 0.31 eV off, and 0.11 eV too low on average. Works between other compounds, and the distance, are unchecked. About a fifth of the library was added after this comparison: most of its magnets, ordered alloys and semimetals, every crystal of over 24 atoms, and those with Pr, Nd or a noble gas.", "properties": {"work of separation": {"bar": "missed, with an error in a change of 1.18 J/m², against a bar of 0.45 and 1.44 for predicting no change", "least_change_taken_as_resolved": "1.45 J/m²"}, "contact potential": {"bar": "missed, with an error in a change of 0.41 eV, against a bar of 0.30 and 0.82 for predicting no change", "least_change_taken_as_resolved": "0.45 eV"}}}, "warnings": ["Nothing tests how far the two crystals would react in time, or whether this interface could be grown. Other faces, endings or oxygen contents can give very different values."], "substrate": {"formula": "CuAl2", "space_group": "I4/mcm", "lattice_lengths_A": [5.99, 5.99, 4.791], "face": "(110)", "cells_in_the_ending": 1, "outer_planes_before_relaxing": "Al₂, Al at 1.3 Å, Cu₂ at 2.1 Å, Al at 2.9 Å", "on_the_relaxed_bare_face": "each element's outermost atom lies at a depth of 0.0 Å for Al and 2.1 Å for Cu", "bare_work_function_eV": 4.51}, "film": {"formula": "YB6", "space_group": "Pm-3m", "lattice_lengths_A": [4.086, 4.086, 4.086], "face": "(111)", "cells_in_the_ending": 1, "outer_planes_before_relaxing": "B₃, Y at 0.5 Å, B₃ at 0.9 Å, B₃ at 2.4 Å", "on_the_relaxed_bare_face": "each element's outermost atom lies at a depth of 0.0 Å for B and 0.7 Å for Y", "note": "The lattice lengths are the unstrained crystal's, and the bare levels the strained film's.", "bare_work_function_eV": 4.37}, "fit": "3 cells of YB₆(111) on 4 of CuAl₂(110), with [11-2] along [001], in 81.2 Å² and 177 atoms; the film is strained by −2.3% and −4.3% in the plane and +4.3% along its normal", "values": {"work_of_separation_J_per_m2": 1.94, "shortest_distance_across_A": 2.16, "contact_potential_eV": -0.14}, "standard_errors": {}, "definitions": {"work_of_separation_J_per_m2": "The energy to part the interface into two relaxed slabs, with the film still strained.", "shortest_distance_across_A": "The shortest distance between an atom of the substrate and one of the film.", "contact_potential_eV": "The film's work function less the substrate's, on the bare faces that join."}, "search": ["the learned potential PET-MAD, with D3's dispersion, relaxed 32 placings of 2 pairs of endings, and has a work of separation of 2.18 J/m² for this one", "CuAl₂ ends, before relaxing and in one cell of its face, in Al₂, Al at 1.3 Å, Cu₂ at 2.1 Å, Al at 2.9 Å", "YB₆ ends, before relaxing and in one cell of its face, in B₃, Y at 0.5 Å, B₃ at 0.9 Å, B₃ at 2.4 Å"], "other_endings": ["in the same DFT with CuAl₂ ending in Al, Cu₂ at 0.8 Å, Al at 1.5 Å, Al₂ at 2.9 Å, which ranks 0.22 J/m² behind: contact potential −0.09 eV and work of separation 1.71 J/m², with a bare work function of 4.46 eV for CuAl₂ and B–Cu nearest across (its joined cell's furthest atom, of Al, moved 0.62 Å)"], "bonding": "shortest distance across 2.16 Å (B–Al, the film's atom first); contacts within 1.17 times their covalent radii and 0.7 Å of both atoms' shortest: B–Al 14.8 per nm² at 2.16–2.31 Å", "structure": {"cell_A": [[9.582, 0.0, 0.0], [4.791, 8.471, 0.0], [0.0, 0.0, 38.4]], "symbols": "Al Cu Cu Al Al Al Al Cu Cu Al Al Al Al Cu Cu Al Al Al Al Cu Cu Al Al Al Al Cu Cu Al Al Al Al Cu Cu Al Al Al Al Cu Cu Al Al Al Al Cu Cu Al Al Al Al Cu Cu Al Al Al Al Cu Cu Al Al Al Al Cu Cu Al Al Al Al Cu Cu Al Al Al B B B Y B B B B B B Y B B B B B B Y B B B B B B Y B B B B B B Y B B B B B B Y B B B B B B Y B B B B B B Y B B B B B B Y B B B B B B Y B B B B B B Y B B B B B B Y B B B B B B Y B B B B B B Y B B B B B B Y B B B", "substrate_atoms": 72, "positions_from_the_learned_potential_A": [[4.79, 2.12, 7.63], [3.59, 4.24, 8.07], [5.99, 4.24, 8.06], [2.4, 2.12, 8.78], [4.79, 3.49, 10.17], [4.79, 0.75, 10.17], [2.4, 2.12, 11.5], [5.99, 4.24, 12.25], [3.59, 4.24, 12.25], [4.79, 2.12, 13.02], [2.38, 3.48, 14.39], [2.38, 0.75, 14.39], [4.5, 2.12, 15.78], [3.53, 4.37, 16.52], [5.91, 4.2, 16.32], [2.29, 2.13, 17.91], [4.81, 3.49, 18.37], [4.81, 0.77, 18.36], [7.18, 6.36, 7.63], [1.2, 0.0, 8.07], [3.59, 0.0, 8.06], [4.79, 6.35, 8.78], [7.19, 7.72, 10.17], [7.19, 4.99, 10.17], [4.79, 6.35, 11.5], [3.59, 0.0, 12.25], [1.2, 0.0, 12.25], [7.19, 6.35, 13.02], [4.8, 7.71, 14.34], [4.75, 5.04, 14.33], [7.06, 6.36, 15.72], [5.98, 8.46, 16.57], [8.32, 8.33, 16.52], [4.71, 6.39, 17.89], [7.09, 7.8, 18.82], [7.07, 4.93, 18.35], [9.58, 2.12, 7.63], [8.38, 4.24, 8.07], [10.78, 4.24, 8.06], [7.19, 2.12, 8.78], [9.58, 3.49, 10.17], [9.58, 0.75, 10.17], [7.19, 2.12, 11.5], [10.78, 4.24, 12.25], [8.38, 4.24, 12.25], [9.58, 2.12, 13.02], [7.2, 3.47, 14.31], [7.2, 0.77, 14.31], [9.71, 2.12, 15.69], [8.37, 4.31, 16.39], [10.77, 4.26, 16.56], [7.16, 2.12, 16.84], [9.38, 3.44, 18.4], [9.38, 0.82, 18.39], [11.97, 6.36, 7.63], [5.99, 0.0, 8.07], [8.39, 0.0, 8.06], [9.58, 6.35, 8.78], [11.98, 7.72, 10.17], [11.98, 4.99, 10.17], [9.58, 6.35, 11.5], [8.38, 0.0, 12.25], [5.99, 0.0, 12.25], [11.98, 6.35, 13.02], [9.54, 7.67, 14.33], [9.59, 5.0, 14.34], [11.86, 6.35, 15.72], [5.92, 0.04, 16.32], [13.17, 8.4, 16.39], [9.5, 6.34, 17.89], [11.86, 7.79, 18.35], [11.88, 4.92, 18.82], [10.85, 6.98, 30.77], [10.86, 2.92, 30.77], [4.69, 4.95, 30.76], [3.96, 2.12, 30.15], [11.48, 5.79, 29.93], [11.49, 4.1, 29.93], [3.36, 4.95, 29.92], [2.87, 4.1, 28.47], [12.45, 5.8, 28.47], [10.98, 4.95, 28.48], [5.56, 4.96, 28.04], [3.46, 2.99, 27.46], [3.46, 1.26, 27.46], [4.95, 2.13, 27.46], [4.45, 1.27, 26.05], [4.45, 2.99, 26.05], [2.97, 2.13, 26.06], [11.93, 4.95, 25.54], [5.05, 0.17, 25.03], [5.05, 4.09, 25.03], [1.73, 2.13, 25.02], [10.83, 6.92, 23.61], [10.81, 3.0, 23.61], [4.54, 4.94, 23.62], [3.94, 2.13, 22.81], [11.43, 5.83, 22.58], [11.4, 4.1, 22.59], [3.31, 4.94, 22.57], [2.79, 4.05, 21.15], [12.44, 5.8, 21.14], [10.89, 4.99, 21.16], [5.52, 5.0, 20.94], [3.3, 3.0, 19.98], [3.3, 1.26, 19.98], [4.82, 2.13, 20.04], [6.06, 4.15, 30.77], [6.07, 0.09, 30.77], [9.48, 2.13, 30.76], [13.55, 7.77, 30.15], [6.69, 2.96, 29.93], [6.7, 1.28, 29.93], [8.15, 2.13, 29.92], [7.66, 1.27, 28.47], [7.66, 2.98, 28.47], [6.19, 2.12, 28.48], [10.35, 2.13, 28.04], [8.26, 0.17, 27.46], [13.04, 6.91, 27.46], [4.95, 7.77, 27.46], [4.45, 6.91, 26.05], [9.24, 0.16, 26.05], [12.55, 7.77, 26.06], [7.14, 2.13, 25.54], [5.05, 5.81, 25.03], [9.83, 1.27, 25.03], [11.32, 7.78, 25.02], [6.03, 4.08, 23.61], [6.03, 0.18, 23.61], [9.32, 2.13, 23.62], [13.5, 7.82, 22.84], [6.61, 2.99, 22.56], [6.61, 1.27, 22.56], [8.09, 2.13, 22.56], [7.61, 1.24, 21.12], [7.6, 3.02, 21.12], [6.09, 2.13, 21.12], [10.34, 2.13, 20.94], [8.21, 0.07, 20.09], [13.04, 6.78, 19.94], [4.92, 7.7, 20.0], [1.27, 1.33, 30.77], [6.07, 5.74, 30.77], [9.48, 7.78, 30.76], [8.75, 4.95, 30.15], [1.9, 0.14, 29.93], [6.7, 6.93, 29.93], [8.15, 7.78, 29.92], [7.66, 6.92, 28.47], [2.87, 0.16, 28.47], [6.19, 7.77, 28.48], [10.35, 7.78, 28.04], [8.26, 5.82, 27.46], [8.25, 4.08, 27.46], [9.75, 4.95, 27.46], [9.24, 4.09, 26.05], [9.24, 5.81, 26.05], [7.76, 4.95, 26.06], [7.14, 7.78, 25.54], [9.83, 2.99, 25.03], [9.84, 6.91, 25.03], [6.53, 4.94, 25.02], [1.23, 1.26, 23.61], [6.04, 5.81, 23.61], [9.34, 7.79, 23.62], [8.71, 4.92, 22.84], [1.82, 0.15, 22.58], [6.64, 6.9, 22.58], [8.11, 7.79, 22.57], [7.65, 6.93, 21.13], [2.79, 0.21, 21.15], [6.1, 7.74, 21.16], [10.31, 7.73, 20.93], [8.25, 5.94, 19.94], [8.21, 4.18, 20.09], [9.71, 5.02, 20.01]], "relaxed_positions_A": [[4.79, 2.12, 7.63], [3.59, 4.24, 8.07], [5.99, 4.24, 8.06], [2.4, 2.12, 8.78], [4.79, 3.49, 10.17], [4.79, 0.75, 10.17], [2.4, 2.12, 11.5], [5.99, 4.24, 12.25], [3.59, 4.24, 12.25], [4.79, 2.12, 13.02], [2.38, 3.48, 14.37], [2.37, 0.76, 14.36], [4.52, 2.13, 15.76], [3.49, 4.33, 16.5], [5.89, 4.22, 16.31], [2.25, 2.13, 17.75], [4.8, 3.5, 18.36], [4.8, 0.74, 18.36], [7.18, 6.36, 7.63], [1.2, 0.0, 8.07], [3.59, 0.0, 8.06], [4.79, 6.35, 8.78], [7.19, 7.72, 10.17], [7.19, 4.99, 10.17], [4.79, 6.35, 11.5], [3.59, 0.0, 12.25], [1.2, 0.0, 12.25], [7.19, 6.35, 13.02], [4.8, 7.71, 14.34], [4.73, 5.04, 14.32], [7.02, 6.4, 15.74], [5.93, 8.49, 16.53], [8.29, 8.39, 16.5], [4.67, 6.35, 17.79], [7.07, 7.83, 18.77], [7.04, 4.96, 18.36], [9.58, 2.12, 7.63], [8.38, 4.24, 8.07], [10.78, 4.24, 8.06], [7.19, 2.12, 8.78], [9.58, 3.49, 10.17], [9.58, 0.75, 10.17], [7.19, 2.12, 11.5], [10.78, 4.24, 12.25], [8.38, 4.24, 12.25], [9.58, 2.12, 13.02], [7.2, 3.46, 14.29], [7.2, 0.78, 14.29], [9.63, 2.13, 15.67], [8.33, 4.37, 16.38], [10.72, 4.25, 16.53], [7.13, 2.13, 16.86], [9.36, 3.42, 18.38], [9.35, 0.83, 18.38], [11.97, 6.36, 7.63], [5.99, 0.0, 8.07], [8.39, 0.0, 8.06], [9.58, 6.35, 8.78], [11.98, 7.72, 10.17], [11.98, 4.99, 10.17], [9.58, 6.35, 11.5], [8.38, 0.0, 12.25], [5.99, 0.0, 12.25], [11.98, 6.35, 13.02], [9.53, 7.69, 14.31], [9.58, 5.01, 14.33], [11.82, 6.33, 15.75], [5.9, 0.04, 16.3], [13.13, 8.37, 16.38], [9.48, 6.38, 17.77], [11.84, 7.77, 18.35], [11.86, 4.88, 18.77], [10.86, 6.96, 30.9], [10.88, 2.9, 30.9], [4.7, 4.94, 30.89], [3.98, 2.11, 30.28], [11.5, 5.78, 30.06], [11.5, 4.09, 30.06], [3.38, 4.94, 30.05], [2.88, 4.08, 28.6], [12.46, 5.79, 28.6], [11.0, 4.94, 28.61], [5.58, 4.94, 28.17], [3.48, 2.98, 27.59], [3.48, 1.25, 27.59], [4.97, 2.11, 27.59], [4.46, 1.25, 26.18], [4.46, 2.98, 26.18], [2.98, 2.12, 26.19], [11.94, 4.94, 25.67], [5.06, 0.16, 25.12], [5.06, 4.07, 25.12], [1.75, 2.12, 25.11], [10.83, 6.91, 23.68], [10.82, 2.99, 23.69], [4.54, 4.94, 23.7], [3.89, 2.12, 22.83], [11.42, 5.83, 22.61], [11.4, 4.09, 22.62], [3.33, 4.94, 22.62], [2.81, 4.04, 21.2], [12.45, 5.8, 21.18], [10.89, 4.97, 21.19], [5.53, 4.98, 20.97], [3.31, 3.0, 20.0], [3.31, 1.24, 19.99], [4.82, 2.12, 20.03], [6.07, 4.14, 30.9], [6.08, 0.08, 30.9], [9.5, 2.12, 30.89], [13.56, 7.76, 30.28], [6.71, 2.95, 30.06], [6.71, 1.27, 30.06], [8.17, 2.12, 30.05], [7.68, 1.26, 28.6], [7.67, 2.97, 28.6], [6.2, 2.11, 28.61], [10.37, 2.12, 28.17], [8.27, 0.16, 27.59], [13.06, 6.9, 27.59], [4.97, 7.76, 27.59], [4.46, 6.9, 26.18], [9.25, 0.15, 26.18], [12.56, 7.76, 26.19], [7.15, 2.12, 25.67], [5.06, 5.8, 25.13], [9.83, 1.25, 25.12], [11.34, 7.77, 25.11], [6.04, 4.07, 23.67], [6.04, 0.18, 23.68], [9.31, 2.12, 23.69], [13.49, 7.8, 22.85], [6.6, 2.99, 22.58], [6.6, 1.26, 22.58], [8.1, 2.13, 22.58], [7.6, 1.23, 21.13], [7.6, 3.01, 21.13], [6.08, 2.12, 21.13], [10.35, 2.12, 20.95], [8.2, 0.07, 20.09], [13.05, 6.79, 19.97], [4.94, 7.73, 20.02], [1.28, 1.32, 30.9], [6.08, 5.73, 30.9], [9.5, 7.76, 30.89], [8.77, 4.93, 30.28], [1.91, 0.13, 30.06], [6.71, 6.91, 30.06], [8.17, 7.76, 30.05], [7.68, 6.91, 28.6], [2.88, 0.14, 28.6], [6.2, 7.76, 28.61], [10.37, 7.77, 28.17], [8.27, 5.8, 27.59], [8.27, 4.07, 27.59], [9.76, 4.94, 27.59], [9.25, 4.08, 26.18], [9.25, 5.8, 26.18], [7.77, 4.94, 26.19], [7.15, 7.77, 25.67], [9.84, 2.98, 25.12], [9.85, 6.9, 25.12], [6.55, 4.93, 25.11], [1.23, 1.25, 23.68], [6.04, 5.81, 23.69], [9.33, 7.77, 23.7], [8.71, 4.93, 22.85], [1.82, 0.17, 22.62], [6.63, 6.9, 22.62], [8.12, 7.78, 22.62], [7.66, 6.91, 21.19], [2.81, 0.21, 21.2], [6.1, 7.74, 21.19], [10.31, 7.71, 20.96], [8.26, 5.93, 19.97], [8.21, 4.18, 20.09], [9.73, 4.99, 20.02]], "largest_force_eV_per_A": 0.05}, "run_times": ["structure search with the learned potential PET-MAD and D3 (177 atoms): 217 s on 16 vCPUs (AMD EPYC).", "r²SCAN+rVV10 relaxation of a slab in our DFT code, 5 runs (72 to 177 atoms): 50 to 253 s each on 16 vCPUs (AMD EPYC, Intel Xeon).", "r²SCAN+rVV10 single point of a slab in our DFT code, 5 runs (72 to 177 atoms): 28 to 460 s each on 16 vCPUs (AMD EPYC, Intel Xeon)."]}